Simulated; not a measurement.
{"formula": "TiPdPtIn", "space_group": "F-43m", "property": "relaxed structure and formation energy", "method": {"name": "r²SCAN", "program": "our DFT code", "known_error": "On alloys and other crystals with few anions or none in our tests, it missed measured formation enthalpies by 0.05 eV per atom and volumes by 1.5% on average. Its competing phases and elements may have used any of our builds. Put on one zero, their energies agreed within 0.13 meV per atom in nine of ten, but about one magnetic run in fifty ended in another state."}, "notes": ["A learned potential took the relaxation's first steps, and DFT finished it. No distortion of lower symmetry was looked for, except any that an order of spins or orbitals brings, so the crystal may be unstable against one.", "The values with spin–orbit coupling rest on a further run, with no atom moved. All the others leave it out. In our tests on six compounds, our DFT code and VASP differed by 0.01 eV per atom on average in the coupling's effect on the formation energy.", "The hull is built from a list of measured and predicted phases of these elements, in the same method. Most of those were relaxed by a learned potential and then loosely by DFT, which in a few left the potential's cell as it was.", "In our tests the cohesive energies of 22 transition metals missed by 0.4 eV per atom on average, and a compound carries its elements' errors in proportion.", "The states at the Fermi level are averaged over about 0.1 eV.", "Our list of phases has no other structure of this formula, so none was compared."], "structure": {"cell": {"a": 6.414}, "sites": [["Ti", "4a", 0, 0, 0], ["Pd", "4c", 0.25, 0.25, 0.25], ["Pt", "4d", 0.75, 0.75, 0.75], ["In", "4b", 0.5, 0.5, 0.5]], "relaxed_in": "r²SCAN", "before_relaxation": {"source": "a calculated one from the Alexandria database", "space_group": "F-43m", "cell": {"a": 6.459}, "sites": [["Ti", "4a", 0, 0, 0], ["Pd", "4c", 0.25, 0.25, 0.25], ["Pt", "4d", 0.75, 0.75, 0.75], ["In", "4b", 0.5, 0.5, 0.5]]}}, "values": {"formation_energy_eV_per_atom": -0.719, "energy_above_hull_meV_per_atom": 70, "cohesive_energy_eV_per_atom": 4.93, "band_gap_eV": 0.0, "states_at_fermi_level_per_eV_per_atom": 0.78, "unenhanced_sommerfeld_coefficient_mJ_per_K2_per_mol_of_atoms": 1.83, "density_g_per_cm3": 11.69, "volume_Å3_per_atom": 16.49, "magnetic_order": "none", "formation_energy_with_spin_orbit_eV_per_atom": -0.709, "band_gap_with_spin_orbit_eV": 0.0, "states_at_fermi_level_with_spin_orbit_per_eV_per_atom": 0.75, "dimensions_of_bonding": 3, "is_polar": false, "nearest_neighbours_Å": {"Pd–In": 2.78, "Ti–Pd": 2.78, "Ti–Pt": 2.78}, "neighbours": {"Ti": "4 Pd at 2.78 Å, 4 Pt at 2.78 Å and 6 In at 3.21 Å", "Pd": "4 In at 2.78 Å, 4 Ti at 2.78 Å and 6 Pt at 3.21 Å", "Pt": "4 Ti at 2.78 Å, 4 In at 2.78 Å and 6 Pd at 3.21 Å", "In": "4 Pd at 2.78 Å, 4 Pt at 2.78 Å and 6 Ti at 3.21 Å"}, "lowest_mixture_of_other_formulas": [{"formula": "TiPt", "space_group": "P2_1/m", "share_of_atoms": 0.5, "formation_energy_eV_per_atom": -1.005, "structure_is_by_analogy": true}, {"formula": "Pd13In9", "space_group": "P-3m1", "share_of_atoms": 0.262, "formation_energy_eV_per_atom": -0.588, "structure_is_by_analogy": true}, {"formula": "Pd2In3", "space_group": "P-3m1", "share_of_atoms": 0.238, "formation_energy_eV_per_atom": -0.556, "structure_is_from": "the Materials Project"}], "energy_above_that_mixture_meV_per_atom": 70}, "notes_on_the_results": {"notes": ["The formation energy is relative to ω-Ti (lower in r²SCAN than its usual form), fcc Pd (ferromagnetic in r²SCAN, unlike the real metal; the moments lower that metal by about 10 meV per Pd atom), fcc Pt and tetragonal In.", "No lower state came from starting with parallel or opposed spins. The first, coarse run had moments, which died in the relaxation."]}, "run_times": {"relaxation_and_ground_state": ["The learned potential PET-MAD, first guess at the structure, which DFT may not use (4 atoms): 14 s on 4 vCPUs (AMD EPYC).", "Our DFT code, r²SCAN single point, 7 runs: from 6 s (4 atoms, 5×5×5 k-mesh, spin-polarised) to 19 s (8 atoms, 256 k-points, spin-polarised, light settings) on 4 vCPUs, summing to 69 s.", "Our DFT code, r²SCAN relaxation, 3 runs (4 atoms): from 10 s (8×8×8 k-mesh, spin-polarised, 3 steps) to 26 s (15×15×15 k-mesh, 4 steps) on 4 vCPUs, summing to 47 s.", "Our DFT code, r²SCAN single point with band energies (4 atoms, 9×9×9 k-mesh, bands at 132 k-points): 9 s on 4 vCPUs (Intel Xeon).", "Our DFT code, r²SCAN single point with density of states (4 atoms, 13×13×13 k-mesh): 13 s on 4 vCPUs (AMD EPYC).", "Our DFT code, r²SCAN+SOC single point with density of states (4 atoms, 13×13×13 k-mesh): 8 s on 16 vCPUs (AMD EPYC).", "Together these used 12 vCPU-minutes."]}}